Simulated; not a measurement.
{"formula": "YAl3N4", "space_group": "Cm", "property": "a dopant's or impurity's charge states, levels and formation energy", "of": {"defect": "Au on Al's site", "site": ["Al", "2a", 0.2359, 0, 0.8852]}, "series": ["Guests on Al's site in YAl3N4 (Cm)", "Au on Al's site in different crystals"], "results": {"r²SCAN": {"method": {"name": "r²SCAN supercell at one k-point, searched from several starting structures in PBEsol, corrected for its size, and set against HSE06's band edges, with the energies of the states that are stable or nearly so from a larger supercell of 144 atoms", "program": "VASP 6.6.1 for the supercells and the alignment of the band edges, and our DFT code for the host's permittivities, gap in HSE06 and competing phases, with our own scripts for the search, the relaxations and the size correction", "known_error": "As it's run here, against 33 measured levels of 4d and 5d metals on a site (21 in Si or Ge), this method was 0.18 eV off on average, or 14% of the gap (35% at worst), and mostly too high, where guessing mid-gap is 26% off. Any that it didn't find in the gap (5) count as at its edge. That passed our mark. The tests of the method as it's run here weren't blind: the calculation, and our rules for which values count, were refined after results on those cases had been seen, though nothing was fitted to them. Formation energies were checked only for 8 interstitial 3d metals in Si, and were 0.43 eV (16%) from measured ones on average, and mostly too low.", "formation_energies": "They are VASP's, all lowered by 0.01 eV, which is our DFT code's difference from it on single points at a charge of −2, each with its own elements. That is because VASP's PAW files here are lighter. At a charge of +4 the shifted energy still lies about 0.14 eV above our DFT code's."}, "values": {"host_band_gap_in_HSE06_eV": 3.71, "stable_charges": [4, 3, 0, -1, -2], "transition_levels": [{"charges": "+4/+3", "above_valence_band_eV": 0.26, "below_conduction_band_eV": 3.45}, {"charges": "+3/0", "above_valence_band_eV": 0.73, "below_conduction_band_eV": 2.98}, {"charges": "0/-1", "above_valence_band_eV": 0.95, "below_conduction_band_eV": 2.76}, {"charges": "-1/-2", "above_valence_band_eV": 1.69, "below_conduction_band_eV": 2.02}], "formation_energy_with_fermi_level_at_valence_band_top_eV": {"+4": 1.96, "+3": 2.22, "+2": 3.19, "+1": 3.79, "0": 4.41, "-1": 5.35, "-2": 7.04}, "formation_energy_with_fermi_level_in_mid_gap_eV": 3.33, "growth_for_these_energies": {"favours_the_defect": "most", "chemical_potentials_from_elements_at_0_K_eV": {"Au": -0.05, "Al": -2.23}, "in_equilibrium_with": ["the phases into which the crystal would decompose, in its place", "N₂ gas at 1000 K and 1 bar", "solid YAu₃ from the Materials Project", "solid AlN from the Materials Project", "solid YN from the Materials Project"]}, "unpaired_electrons": {"+4": 0, "+3": 1, "0": null, "-1": 1, "-2": 0}, "capture_of_a_carrier": {"charge_before": -1, "captures": "electron", "zero_phonon_line_eV": 2.02, "relaxation_energy_eV": 0.72, "mean_phonon_energy_meV": null, "huang_rhys_factor": null, "classical_barrier_to_nonradiative_capture_eV": null, "emission_peak_if_radiative_eV": 1.3, "emission_width_at_300_K_eV": null}}, "bader_charges": {"method": "Bader's partition of r²SCAN's density in our DFT code, on VASP's structures and spins, in units of e. They are usually much smaller than formal charges.", "by_the_cell's_charge": {"+4": {"guest": 0.49, "atom_that_it_replaces": 2.47, "nearest_neighbours": [{"element": "N", "count": 4, "mean_charge": -1.54, "in_the_perfect_crystal": -2.31}]}, "+3": {"atom_that_it_replaces": 2.47, "nearest_neighbours": [{"element": "N", "count": 3, "mean_charge": -1.44, "in_the_perfect_crystal": -2.36}]}, "0": {"guest": 0.29, "atom_that_it_replaces": 2.47, "nearest_neighbours": [{"element": "N", "count": 4, "mean_charge": -1.91, "in_the_perfect_crystal": -2.39}]}, "−1": {"guest": 0.14, "atom_that_it_replaces": 2.47, "nearest_neighbours": [{"element": "N", "count": 3, "mean_charge": -1.98, "in_the_perfect_crystal": -2.4}]}, "−2": {"guest": -0.04, "atom_that_it_replaces": 2.47, "nearest_neighbours": [{"element": "N", "count": 2, "mean_charge": -2.0, "in_the_perfect_crystal": -2.36}]}}}, "second_code": {"method": "Our DFT code repeated the stable states in r²SCAN as single points on VASP's structures and spins, with its own PAW files and its own energies of the elements. It then searched each for a lower electronic state, with the spin free and the atoms held. The structures, the band edges, any change in a larger supercell and any hydrogen-like estimate are taken from the first calculation, so those aren't checked.", "levels_above_valence_band": {"(+4/+3)": {"VASP_eV": 0.26, "dft_eV": 0.3, "difference_as_percent_of_the_gap": 1.2}, "(+3/0)": {"VASP_eV": 0.73, "dft_eV": 0.76, "difference_as_percent_of_the_gap": 0.9}, "(0/−1)": {"VASP_eV": 0.95, "dft_eV": 0.95, "difference_as_percent_of_the_gap": 0.1}, "(−1/−2)": {"VASP_eV": 1.69, "dft_eV": 1.68, "difference_as_percent_of_the_gap": -0.2}}, "formation_energy_from_the_elements_in_mid_gap": {"VASP_eV": 5.52, "dft_eV": 5.51, "difference_as_percent": -0.2}, "search_by_charge": {"+4": "It found no state more than 0.05 eV lower.", "+3": "It found no state more than 0.05 eV lower.", "0": "It found no state more than 0.05 eV lower.", "−1": "It found no state more than 0.05 eV lower.", "−2": "It found no state more than 0.05 eV lower."}}, "g0w0": {"method": "Our DFT code ran G₀W₀ from r²SCAN, without spin–orbit coupling, on the host's own cell, with a k-mesh of 4×3×4, and on the defect's closed shells, with the supercell's 72 sites and one k-point. A closed shell's quasiparticle gives the level with the atoms held, and our own code corrects that for the cell's size, taking its charge as a point. VASP's energy of the relaxation that follows is added where an electron leaves, and subtracted where one arrives. A level that takes several electrons at once is the mean of its steps. These levels weren't converged in the cell's size or checked against measurements, and a d or f level can depend strongly on the functional from which G₀W₀ starts.", "host's_gap_eV": 4.09, "levels": {"(+4/+3)": {"r²SCAN's_level_as_percent_of_HSE06's_gap": 7, "G₀W₀'s_level_above_its_valence_band_eV": 0.23, "as_percent_of_its_gap": 6, "steps": [{"from_charge": 4, "to_charge": 3, "G₀W₀'s_level_with_the_atoms_held_eV": 1.12, "r²SCAN's_relaxation_energy_eV": 0.99, "change_in_a_larger_supercell_eV": 0.1}]}, "(−1/−2)": {"r²SCAN's_level_as_percent_of_HSE06's_gap": 46, "G₀W₀'s_level_above_its_valence_band_eV": 1.58, "as_percent_of_its_gap": 39, "steps": [{"from_charge": -2, "to_charge": -1, "G₀W₀'s_level_with_the_atoms_held_eV": 1.08, "r²SCAN's_relaxation_energy_eV": 0.5}]}}}}, "HSE06": {"method": {"name": "HSE06 supercell at one k-point, with the atoms relaxed from where r²SCAN left them after a search in PBEsol, and also from where the other hybrid did, and corrected for its size, with r²SCAN's changes of energy in a larger supercell of 144 atoms", "program": "Our DFT code, after the semilocal runs in VASP 6.6.1, with our own scripts for the search, the relaxations and the size correction", "known_error": "As it's run here, against 33 measured levels of 4d and 5d metals on a site (21 in Si or Ge), this method was 0.12 eV off on average, or 10% of the gap (32% at worst), and mostly too high, where guessing mid-gap is 26% off. Any that it didn't find in the gap (6) count as at its edge. That passed our mark. The tests of the method as it's run here weren't blind: the calculation, and our rules for which values count, were refined after results on those cases had been seen, though nothing was fitted to them."}, "values": {"host_band_gap_eV": 3.73, "stable_charges": [4, 3, -1, -2], "further_charges_may_be_stable": true, "transition_levels": [{"charges": "+4/+3", "above_valence_band_eV": 0.28, "below_conduction_band_eV": 3.45}, {"charges": "+3/-1", "above_valence_band_eV": 0.8, "below_conduction_band_eV": 2.93}, {"charges": "-1/-2", "above_valence_band_eV": 1.58, "below_conduction_band_eV": 2.15}], "capture_of_a_carrier": {"charge_before": -1, "captures": "electron", "zero_phonon_line_eV": 2.15, "relaxation_energy_eV": 0.7, "mean_phonon_energy_meV": null, "huang_rhys_factor": null, "classical_barrier_to_nonradiative_capture_eV": null, "emission_peak_if_radiative_eV": 1.44, "emission_width_at_300_K_eV": null}}}, "DD-RSH-CAM": {"method": {"name": "DD-RSH-CAM supercell at one k-point, with the atoms relaxed from where r²SCAN left them after a search in PBEsol, and also from where the other hybrid did, and corrected for its size, with r²SCAN's changes of energy in a larger supercell of 144 atoms", "program": "Our DFT code, after the semilocal runs in VASP 6.6.1, with our own scripts for the search, the relaxations and the size correction", "known_error": "As it's run here, against 31 measured levels of 4d and 5d metals on a site (21 in Si or Ge), this method was 0.17 eV off on average, or 13% of the gap (32% at worst), and mostly too high, where guessing mid-gap is 25% off. Any that it didn't find in the gap (6) count as at its edge. That passed our mark. It gave no value for 2 more. The tests of the method as it's run here weren't blind: the calculation, and our rules for which values count, were refined after results on those cases had been seen, though nothing was fitted to them."}, "values": {"host_band_gap_eV": 4.26, "stable_charges": null, "transition_levels": [{"charges": "+4/+3", "above_valence_band_eV": 0.75, "below_conduction_band_eV": 3.51}, {"charges": "+3/-1", "above_valence_band_eV": 1.29, "below_conduction_band_eV": 2.97}, {"charges": "-1/-2", "above_valence_band_eV": 2.13, "below_conduction_band_eV": 2.13}, {"charges": "-2/-4", "above_valence_band_eV": null, "below_conduction_band_eV": null}], "capture_of_a_carrier": {"charge_before": -2, "captures": "hole", "zero_phonon_line_eV": 2.13, "relaxation_energy_eV": 0.76, "mean_phonon_energy_meV": 55, "huang_rhys_factor": null, "classical_barrier_to_nonradiative_capture_eV": 0.62, "emission_peak_if_radiative_eV": 1.37, "emission_width_at_300_K_eV": 0.54}}}}, "formation_energy_from_the_elements_in_mid_gap": {"about": "The guest comes from its element at 0 K, and any atom that it replaces returns to its own, so no compound limits their chemical potentials. The Fermi level is in the middle of HSE06's gap, and each method has its own lowest charge there. The elements have r²SCAN's structures and magnetic orders in each method, but for weak moments and moves worth under 0.05 eV, and any change that r²SCAN found in a larger supercell is added in each. Unless it's noted otherwise, the r²SCAN and rev-vdW-DF2 values are VASP's, shifted by our DFT code's difference from it on single points in r²SCAN. The HSE06 value comes from the same code and supercells as its levels, with no dispersion forces. The rev-vdW-DF2 value comes from single points in VASP on r²SCAN's structures and spins, at each charge within 0.5 eV of the lowest in r²SCAN. HSE06's and rev-vdW-DF2's formation energies haven't been checked against measurements.", "r²SCAN": {"program": "VASP, shifted towards our DFT code", "charge": -2, "energy_eV": 5.51}, "HSE06": {"program": "our DFT code", "charge": -2, "energy_eV": 5.45, "by_charge_with_fermi_level_at_valence_band_top_eV": {"+4": 4.13, "+3": 4.41, "−1": 7.6, "−2": 9.18}}, "rev-vdW-DF2": {"program": "VASP, shifted towards our DFT code", "charge": -2, "energy_eV": 5.32}, "agreement": {"on_the_sign": "they agree", "spread_eV": 0.19, "spread_as_percent_of_the_mean_size": 4}}, "explaining_quantities": {"about": "These are for the first supercell, and the charges that came out stable, except those whose energy is only an estimate. Each functional relaxes from the last one's structure, and stops once it's predicted to gain under 8 meV more (16 in r²SCAN, after its first step), so distances may be a few hundredths of an Å off its own minimum, or still the last one's. One k-point can split bonds that should be equal, by as much as 6% for a soft centre in a narrow gap, and so a splitting of that size doesn't show a real distortion. A guest's move off its site may be false too. Orbitals are Kohn–Sham ones at the supercell's one k-point, which misses the band edges, and count from that functional's own valence-band top with no correction for the cell's charge, so they aren't transition levels. The nearest atoms needn't all be bonded.", "host_band_edges_on_r²SCAN's_structure_with_the_mean_potentials_aligned": {"r²SCAN": {"valence_band_top_eV": 0.0, "conduction_band_bottom_eV": 2.99}, "HSE06": {"valence_band_top_eV": -0.67, "conduction_band_bottom_eV": 3.04}}, "host_static_permittivity_in_r²SCAN_principal_values": [9.7, 9.8, 11.6], "r²SCAN": {"moments_and_shares": "within VASP's atomic spheres", "nearest_atoms_of_the_replaced_atom_Å": {"N": [1.91, 1.93, 1.93, 2.06]}, "by_charge": {"+4": {"nearest_atoms_Å": {"N": [2.03, 2.05, 2.14, 2.4]}, "guest_off_its_site_Å": 0.91, "largest_move_of_a_host_atom_Å": 2.17, "the_cell's_moment_μB": 0, "highest_filled_orbital": {"eV": -0.09, "percent_on_the_guest": 3}, "lowest_empty_orbital": {"eV": 1.26, "percent_on_the_guest": 13}}, "+3": {"nearest_atoms_Å": {"N": [2.09, 2.12, 2.2], "Al": [2.76]}, "guest_off_its_site_Å": 0.59, "largest_move_of_a_host_atom_Å": 2.61, "the_cell's_moment_μB": 1, "moment_on_the_guest_μB": 0.03, "highest_filled_orbital": {"eV": 0.19, "percent_on_the_guest": 16}, "lowest_empty_orbital": {"eV": 1.39, "percent_on_the_guest": 22}}, "0": {"is_settled": false, "nearest_atoms_Å": {"N": [2.23, 2.28, 2.28, 2.33]}, "guest_off_its_site_Å": 0.25, "largest_move_of_a_host_atom_Å": 0.42, "the_cell's_moment_μB": 2, "moment_on_the_guest_μB": 0.34, "highest_filled_orbital": {"eV": 0.03, "percent_on_the_guest": 12}, "lowest_empty_orbital": {"eV": 0.55, "percent_on_the_guest": 28}}, "-1": {"nearest_atoms_Å": {"N": [2.15, 2.15, 2.35, 2.74]}, "guest_off_its_site_Å": 0.63, "largest_move_of_a_host_atom_Å": 1.07, "the_cell's_moment_μB": 1, "moment_on_the_guest_μB": 0.2, "highest_filled_orbital": {"eV": 0.19, "percent_on_the_guest": 20}, "lowest_empty_orbital": {"eV": 0.9, "percent_on_the_guest": 32}}, "-2": {"nearest_atoms_Å": {"N": [2.11, 2.11], "Al": [2.88, 2.88]}, "guest_off_its_site_Å": 0.63, "largest_move_of_a_host_atom_Å": 0.76, "the_cell's_moment_μB": 0, "highest_filled_orbital": {"eV": 0.33, "percent_on_the_guest": 11}, "lowest_empty_orbital": {"eV": 3.57, "percent_on_the_guest": 12}}}}, "HSE06": {"moments_and_shares": "Hirshfeld's and Voronoi's, in our DFT code", "nearest_atoms_of_the_replaced_atom_Å": {"N": [1.91, 1.93, 1.93, 2.07]}, "by_charge": {"+4": {"nearest_atoms_Å": {"N": [2.05, 2.1, 2.48], "Al": [2.73]}, "guest_off_its_site_Å": 0.67, "largest_move_of_a_host_atom_Å": 2.68, "the_cell's_moment_μB": 0, "highest_filled_orbital": {"eV": 0.01, "percent_on_the_guest": 18}, "lowest_empty_orbital": {"eV": 2.38, "percent_on_the_guest": 14}}, "+3": {"nearest_atoms_Å": {"N": [2.08, 2.11, 2.34], "Al": [2.72]}, "guest_off_its_site_Å": 0.65, "largest_move_of_a_host_atom_Å": 2.65, "the_cell's_moment_μB": 1, "moment_on_the_guest_μB": 0.03, "highest_filled_orbital": {"eV": 0.29, "percent_on_the_guest": 12}, "lowest_empty_orbital": {"eV": 2.42, "percent_on_the_guest": 14}}, "-1": {"nearest_atoms_Å": {"N": [2.11, 2.14, 2.31, 2.73]}, "guest_off_its_site_Å": 0.63, "largest_move_of_a_host_atom_Å": 1.07, "the_cell's_moment_μB": 1, "moment_on_the_guest_μB": 0.26, "highest_filled_orbital": {"eV": 0.29, "percent_on_the_guest": 16}, "lowest_empty_orbital": {"eV": 1.75, "percent_on_the_guest": 26}}, "-2": {"nearest_atoms_Å": {"N": [2.09, 2.09], "Al": [2.88, 2.88]}, "guest_off_its_site_Å": 0.63, "largest_move_of_a_host_atom_Å": 0.76, "the_cell's_moment_μB": 0, "highest_filled_orbital": {"eV": 0.44, "percent_on_the_guest": 14}, "lowest_empty_orbital": {"eV": 4.37, "percent_on_the_guest": 10}}}}, "DD-RSH-CAM": {"moments_and_shares": "Hirshfeld's and Voronoi's, in our DFT code", "nearest_atoms_of_the_replaced_atom_Å": {"N": [1.91, 1.93, 1.93, 2.07]}, "by_charge": {"+4": {"is_settled": false, "nearest_atoms_Å": {"N": [2.07, 2.12, 2.5], "Al": [2.71]}, "guest_off_its_site_Å": 0.68, "largest_move_of_a_host_atom_Å": 2.69, "the_cell's_moment_μB": 0, "highest_filled_orbital": {"eV": 0.0, "percent_on_the_guest": 16}, "lowest_empty_orbital": {"eV": 3.12, "percent_on_the_guest": 14}}, "+3": {"is_settled": false, "nearest_atoms_Å": {"N": [2.08, 2.13, 2.43], "Al": [2.71]}, "guest_off_its_site_Å": 0.67, "largest_move_of_a_host_atom_Å": 2.69, "the_cell's_moment_μB": 1, "moment_on_the_guest_μB": 0.02, "highest_filled_orbital": {"eV": 0.23, "percent_on_the_guest": 12}, "lowest_empty_orbital": {"eV": 3.19, "percent_on_the_guest": 14}}, "-1": {"is_settled": false, "nearest_atoms_Å": {"N": [2.12, 2.15, 2.36, 2.75]}, "guest_off_its_site_Å": 0.65, "largest_move_of_a_host_atom_Å": 1.07, "the_cell's_moment_μB": 1, "moment_on_the_guest_μB": 0.21, "highest_filled_orbital": {"eV": 0.25, "percent_on_the_guest": 11}, "lowest_empty_orbital": {"eV": 2.56, "percent_on_the_guest": 22}}, "-2": {"is_settled": false, "nearest_atoms_Å": {"N": [2.1, 2.1], "Al": [2.88, 2.88]}, "guest_off_its_site_Å": 0.62, "largest_move_of_a_host_atom_Å": 0.76, "the_cell's_moment_μB": 0, "highest_filled_orbital": {"eV": 0.52, "percent_on_the_guest": 14}, "lowest_empty_orbital": {"eV": 5.04, "percent_on_the_guest": 7}}, "-4": {"is_settled": false, "nearest_atoms_Å": {"N": [2.12, 2.12, 2.52], "Al": [2.88]}, "guest_off_its_site_Å": 0.65, "largest_move_of_a_host_atom_Å": 1.06, "the_cell's_moment_μB": 0, "highest_filled_orbital": {"eV": 2.29, "percent_on_the_guest": 0}, "lowest_empty_orbital": {"eV": 4.47, "percent_on_the_guest": 4}}}}}, "structure": {"host": {"relaxed_in": "r²SCAN", "relaxed_by": "our DFT code", "cell": {"a": 11.845, "b": 3.271, "c": 5.736, "beta": 118.34}, "sites": [["Y", "2a", 0, 0, 0], ["Al", "2a", 0.2359, 0, 0.8852], ["Al", "2a", 0.4979, 0, 0.4855], ["Al", "2a", 0.7508, 0, 0.414], ["N", "2a", 0.053, 0, 0.6809], ["N", "2a", 0.3036, 0, 0.2896], ["N", "2a", 0.5731, 0, 0.2669], ["N", "2a", 0.7878, 0, 0.784]], "starting_structure": "an ordered model of a disordered alloy, made by putting other elements into a structure from the Materials Project or the Crystallography Open Database and relaxing it with the learned potential PET-OMat"}, "defect_in_r²SCAN": {"supercell_vectors_Å": [[0.0, -9.812, 0.0], [9.133, 0.0, 5.029], [-8.634, -4.906, 5.067]], "the_16_nearest_atoms_from_the_guest_by_charge_Å": {"+4": [["N", 0.11, -0.99, 1.77], ["N", 1.37, 1.53, 0.09], ["N", -1.95, -0.57, -0.67], ["N", -0.09, 1.02, -2.17], ["Al", -1.85, 1.2, -1.42], ["Al", 1.78, 1.19, -1.72], ["Al", 0.13, 2.79, 0.67], ["N", -0.46, -0.64, 2.79], ["Al", -1.66, -2.3, -1.31], ["N", 0.03, -2.26, -2.19], ["N", -1.51, 2.75, -0.36], ["Y", -3.07, -0.57, 1.26], ["Y", 2.47, -2.15, 1.24], ["Al", 1.84, -2.17, -2.08], ["Y", 3.06, 1.07, 1.39], ["N", 2.63, -0.49, -2.37]], "+3": [["N", 1.33, 1.61, -0.17], ["N", -1.88, -0.34, -0.92], ["N", 0.57, -0.51, 2.06], ["Al", -1.66, 1.42, -1.69], ["N", -0.4, -0.39, 2.81], ["Al", 1.69, 1.4, -2.0], ["Al", 0.19, 2.95, 0.42], ["N", -0.07, 1.36, -2.69], ["Al", -1.57, -2.08, -1.56], ["N", 0.09, -2.0, -2.44], ["Y", -2.98, -0.33, 1.02], ["Y", 2.53, -1.88, 1.06], ["N", -1.43, 2.96, -0.61], ["Y", 3.06, 1.27, 1.13], ["Al", 1.89, -1.93, -2.29], ["N", 2.66, -0.26, -2.64]], "0, not settled": [["N", -0.27, -0.04, 2.21], ["N", -1.7, -0.02, -1.52], ["N", 1.01, 1.84, -0.9], ["N", 1.02, -1.9, -0.89], ["Y", -2.98, -0.04, 0.32], ["Al", -1.25, 1.62, 2.5], ["Y", 2.81, 1.58, 0.35], ["Al", -1.26, -1.69, 2.5], ["Al", 1.56, -0.04, 2.88], ["Y", 2.82, -1.63, 0.35], ["Al", 0.0, 3.29, -0.27], ["Al", -1.71, 1.66, -2.35], ["Al", 0.0, -3.35, -0.26], ["Al", -1.71, -1.71, -2.35], ["N", 3.02, -0.03, 1.72], ["Al", 1.52, 1.64, -2.71]], "-1": [["N", 1.01, -1.49, -1.17], ["N", -0.36, 0.43, 2.08], ["N", -1.58, 0.37, -1.69], ["N", 0.95, 2.3, -1.14], ["Al", -1.3, -1.25, 2.28], ["Al", 0.0, -2.9, -0.51], ["Al", -0.77, 2.02, -2.03], ["Y", -3.01, 0.42, 0.02], ["Al", 1.49, 0.38, 2.66], ["Y", 2.81, -1.27, 0.08], ["N", 2.86, 0.32, 1.46], ["N", -0.3, -2.87, 1.6], ["Al", -1.31, 2.08, 2.27], ["Al", -1.71, -1.28, -2.58], ["Y", 2.79, 2.0, 0.12], ["N", -2.94, -1.19, 1.43]], "-2": [["N", 0.53, -2.02, -0.3], ["N", 0.53, 2.02, -0.3], ["Al", 0.93, -1.72, -2.12], ["Al", 0.93, 1.72, -2.12], ["N", -0.86, -0.01, 2.84], ["Y", 2.32, 1.6, 0.95], ["Y", 2.33, -1.6, 0.94], ["N", -2.71, 0.0, -1.29], ["N", 1.85, 0.0, -2.76], ["Al", -0.59, -3.31, 0.28], ["Al", -0.59, 3.32, 0.29], ["N", -0.8, -1.71, -2.84], ["N", -0.8, 1.71, -2.84], ["Y", -3.33, -0.01, 0.8], ["N", 2.54, 0.0, 2.36], ["Al", -2.39, 1.71, -1.87]]}}}, "notes": {"on all the methods": ["Charges from +4 to −4 were calculated, in a supercell of 72 atoms whose images lie 9.8 Å apart. There, at one mean-value k-point, away from Γ, VASP relaxed 246 defect structures with PBEsol, and then, with r²SCAN, the best at each charge that the defect held. A relaxation stops, often at its first step in the second functional, once it is predicted to gain under 4 meV more in the first or 8 meV in the second (16 after its first step), and that gain is counted. One that runs out of steps may have up to 50 meV left. The size correction (after Kumagai and Oba) uses a static permittivity of 9.7 to 11.6 by axis. Of the structures in PBEsol, 68 began from random distortions on the reported site, at charges of +4, +3, +2, +1, 0, −1 and −2, and six of these came to no usable end. Where PBEsol left other forms near the best there, the lowest few were relaxed in r²SCAN too. Last, 19 in PBEsol began from the best structure of a nearby charge. That stage, with its finds carried to nearby charges, lowered the first supercell's own state by 0.19 eV at −1. Since the first supercell's size can decide between close structures, one more of them, at a charge of −1, was relaxed in r²SCAN in a larger one too. No clearly lower state came of that. Each of three sites of Al had its own search through the charges. The numbers here are for the site Al1, on which the defect costs least in r²SCAN, to within 0.1 eV, in mid-gap.", "The levels on the other sites are only for information, and are from r²SCAN's energies in the first supercell, counted from HSE06's valence-band top. On Al3 it costs 0.69 eV more in mid-gap, and has (+4/+3) at 0.21 eV; (+3/+2) at 0.65 eV; (+2/+1) at 0.83 eV; (+1/0) at 1.00 eV; (0/−1) at 1.40 eV; (−1/−2) at 2.14 eV.", "An electron that might trap itself beside it wasn't sought.", "Only the nearest neighbours are listed, so longer bonds may be left out.", "An element's sites are numbered in the order in which the structure lists them.", "Every value leaves out spin–orbit coupling, which in r²SCAN hardly changes the host's gap. It is strong in the 5d shell of Au, so any level or spin that involves that shell is less sure.", "The host was relaxed with its symmetry kept. On a coarser k-mesh that both codes took, VASP's gap with the supercell's PAW files differs from our DFT code's in HSE06 by −0.021 eV (−0.6%), and in DD-RSH-CAM by −0.032 eV (−0.8%).", "DD-RSH-CAM's share of exact exchange comes from the electronic permittivity in r²SCAN, and wasn't made self-consistent. Fitted to the screening in the random-phase approximation on r²SCAN's bands, its inverse range is 1.39 Å⁻¹.", "The search can still miss a lower structure. In 91 settled defects of a random sample, twelve further random starting structures at each charge that they held lowered the least energy at some Fermi level by over 0.1 eV in 11, in r²SCAN's first supercell. The median of those falls was 0.4 eV (17% of the gap), and the largest 1.9 eV. Counting unstable charges too, 27 of 424 states fell by over 0.1 eV. This record's values include no such further random structures.", "At a charge of −1, the stage with random starts replaced the search's earlier state, for a gain of under 0.5 eV. That earlier state may not have gone on to any larger supercell or hybrid, where it could be the lower. ", "To scale any error here, 0.1 eV is 2.7% of this crystal's gap in HSE06. The tests and other runs of ours that the methods' notes cite mostly used earlier builds of the programs."], "on r²SCAN": ["Aligned by the mean electrostatic potential, HSE06's valence-band top lies 0.67 eV below r²SCAN's, and its conduction-band bottom 0.05 eV above r²SCAN's, whose gap is 2.99 eV with the supercell's settings. Unless it is said below, a deep level stays put while those edges move, so its depth changes by that edge's shift.", "With r²SCAN, VASP also relaxed the states that are stable or nearly so in a larger supercell, of 144 atoms whose images lie 12.4 Å apart, and corrected them likewise. That changed their energies by −0.26 eV at +4, −0.15 eV at +3, −0.07 eV at +2, −0.04 eV at +1, −0.02 eV at 0, −0.14 eV at −1 and −0.14 eV at −2. The results include those changes, while the structures and the relaxation that follows a capture are the first cell's. Any other charge takes the change of the nearest one that was repeated. Counting from the valence-band top, the first cell alone gave (+4/+3) at 0.16 eV; (+3/0) at 0.68 eV; (0/−1) at 1.07 eV; (−1/−2) at 1.70 eV. A still larger cell might move (+4/+3), (0/−1) and the formation energy by up to as much again, either way.", "The level (+3/0) takes more than one electron at once (negative U), and there the charge +2 lies 0.24 eV higher and +1 lies 0.11 eV higher.", "At a charge of 0, with two unpaired electrons and 75% of the atoms' spin on one Au and three N, it has 4 N at 2.23 to 2.33 Å, where Al had 4 N at 1.91 to 2.06 Å. At a charge of −1, with one unpaired electron and 75% of the atoms' spin on two N and one Au, it has 3 N at 2.15 to 2.35 Å, where Al had 4 N at 1.91 to 2.06 Å (of which 1 N is now 2.74 Å away), and lies 0.6 Å off the site, and one Al atom has moved 1.1 Å towards the defect's site. At a charge of −2, it has 2 N at 2.11 Å, where Al had 4 N at 1.91 to 2.06 Å (of which 2 N are now 2.97 to 3.00 Å away), and lies 0.6 Å off the site, and one N atom has moved 0.8 Å away from the defect's site. At a charge of +3, with one unpaired electron and 58% of the atoms' spin on one N, it has 3 N at 2.09 to 2.20 Å, where Al had 4 N at 1.91 to 2.06 Å (of which 1 N is now 2.87 Å away), and lies 0.6 Å off the site, and one N atom has moved 2.6 Å off its site, and two N have formed a bond of 1.23 Å. At a charge of +4, it has 4 N at 2.03 to 2.40 Å, where Al had 4 N at 1.91 to 2.06 Å (of which 1 N is now 2.90 Å away), and lies 0.9 Å off the site, and one N atom has moved 2.2 Å off its site, and two N have formed a bond of 1.22 Å.", "At a charge of −4 it or the atoms near it can rearrange, but the best such structure that was found misses being stable by 0.69 eV where it comes nearest: it has 3 N at 2.12 to 2.54 Å, where Al had 4 N at 1.91 to 2.06 Å (of which 1 N is now 3.47 Å away), and lies 0.6 Å off the site, and 3 N atoms have moved 0.9 to 1.0 Å off their sites.", "These energies put the crystal 276 meV per atom above its competing phases of other formulas, so it is taken as level with them, which narrows the chemical potentials' range or fixes them.", "At a charge of −1 the defect can capture an electron from the conduction-band bottom, which frees 2.02 eV. The atoms then move, by 16.3 amu^½ Å in mass-weighted distance, and give 0.72 eV to phonons, so the emission peaks at 1.30 eV. Of that relaxation, 0.19 eV is the correction for the cell's size, mostly for the ions' polarisation beyond it. The motion and its forces are only those within the cell. Any error in HSE06's gap passes into these energies. So this capture's relaxation probably includes a step from one well to another, which one pair of parabolas doesn't describe, and no phonon energy, Huang–Rhys factor, barrier or width is given. This isn't the light of a transition within Au's own d or f shells, which wasn't calculated. In our tests of an earlier version of this method in GaN, emission peaks were 0.15 to 0.9 eV too low, or 4 to 26% of its gap.", "Where Au has a partly filled d or f shell, its levels are less sure, since r²SCAN misplaces such a shell. The spin isn't settled, since in the first supercell, with no unpaired electrons the charge of 0 lies only about 0.07 eV higher than with two. That near the valence-band top, and at so high a charge, (+4/+3) may not lie in the gap at all, given the error of the correction for the cell's size.", "At a charge of −4 the atoms that have moved form a chain of bonds from the defect to its own image, and that structure has no energy from a larger supercell. In r²SCAN, 58 other states with such a chain rose in one by a median of 0.4 eV (6% of the gap) more than is usual for their crystal and charge, so the energy and levels at that charge aren't settled.", "These numbers aren't settled, and are only for information. With the Fermi level at the valence-band top, the formation energy came out at 15.15 eV at a charge of −4.", "N₂ is taken as no richer than at 1000 K and 1 bar, and all else is at 0 K. With the Fermi level less than 0.19 eV below the conduction-band bottom its energy is below zero, so it would form until it had pushed the Fermi level back. No growth is in equilibrium with so unstable a crystal. ", "The size correction reaches 3.1 eV in the first supercell, so the energy at a charge of +4 and +3 is less sure. The level (+4/+3) lies inside r²SCAN's own valence band, and would leave the gap if it moved with that edge to HSE06's. By this method, the last hole at a charge of +4 is bound hardly more deeply, if at all, than one that traps itself in the perfect crystal, which gains perhaps 0.18 eV with its self-interaction avoided. So it may belong or pass to the host, and that charge may not be stable. HSE06 often makes so wide a gap too narrow, by a few tenths of an eV or, in the widest, by over 2 eV, so levels may lie further from one edge or both than is given, and one just inside the true gap may be missed. The edges' error also passes into the formation energies of charged states, and of those with a shallow or localised carrier.", "The chemical potentials rest on energies at 0 K in r²SCAN, by our DFT code, of the elements, the host and any competing phases, each relaxed within its symmetry and searched for lower magnetic states in small cells. Those phases were picked from lists of known and predicted crystals by earlier calculations and learned potentials' estimates, so one may have been missed. Unmeasured cells that seem to be only the host with a little of the guest weren't counted."], "on HSE06": ["Our DFT code then relaxed the perfect cell and 14 of the defect's structures in HSE06, on the same lattice. The perfect cell's atoms moved by up to 0.01 Å, which gained 0.02 eV, and the defect's structures were given the same moves beforehand. The valence-band top and the gap of 3.73 eV are HSE06's by our DFT code for the crystal's own cell, whose atoms were relaxed likewise, but on a k-mesh and with its symmetry kept. That widened the gap by 0.02 eV.", "At each structure's end our DFT code searched for a lower electronic state, with the net spin free. The atoms were held in that search, so it can miss a state that is lower only once they have moved. For the states that count it found none more than 0.03 eV lower.", "At a charge of +4 the defect was also relaxed from the structure and spin that it has in DD-RSH-CAM, which gave the state that counts, whose gain on relaxing is from there. At a charge of −4 the defect was also relaxed from the structure and spin that it has in DD-RSH-CAM, which gave no clearly lower state that it holds tightly.", "With r²SCAN, VASP also relaxed the states that are stable or nearly so in a larger supercell, of 144 atoms whose images lie 12.4 Å apart, and corrected them likewise. That changed their energies by −0.26 eV at +4, −0.15 eV at +3, −0.07 eV at +2, −0.04 eV at +1, −0.02 eV at 0, −0.14 eV at −1 and −0.14 eV at −2. HSE06 wasn't run in that cell, and its energies at those charges are given the same changes. A still larger cell might move a level by up to as much again, either way. Any other charge takes the change of the nearest one that was repeated.", "As the Fermi level rises through the gap, the defect's charge goes from +4 to +3, then −1, then −2. (+4/+3) lies 0.28 eV above the valence-band top and 3.45 eV below the conduction-band bottom. (+3/−1) lies 0.80 eV above the valence-band top and 2.93 eV below the conduction-band bottom. It takes more than one electron at once (negative U), and there the charge +2 lies 0.20 eV higher, +1 lies 0.61 eV higher and 0 lies 0.09 eV higher. (−1/−2) lies 1.58 eV above the valence-band top and 2.15 eV below the conduction-band bottom.", "Counting from the valence-band top, the study from r²SCAN's energies, in HSE06's gap of 3.71 eV on r²SCAN's structure, has (+4/+3) at 0.26 eV; (+3/0) at 0.73 eV; (0/−1) at 0.95 eV; (−1/−2) at 1.69 eV.", "At a charge of −1, with one unpaired electron and 73% of the atoms' spin on two N and one Au, it has 3 N at 2.11 to 2.31 Å, where Al had 4 N at 1.91 to 2.07 Å (of which 1 N is now 2.73 Å away), and lies 0.6 Å off the site, and one Al atom has moved 1.1 Å towards the defect's site. At a charge of −2, it has 2 N at 2.09 Å, where Al had 4 N at 1.91 to 2.07 Å (of which 2 N are now 2.97 to 3.00 Å away), and lies 0.6 Å off the site, and one N atom has moved 0.8 Å away from the defect's site. At a charge of +3, with one unpaired electron and 74% of the atoms' spin on two N, it has 3 N at 2.08 to 2.34 Å, where Al had 4 N at 1.91 to 2.07 Å (of which 1 N is now 2.95 Å away), and lies 0.6 Å off the site, and one N atom has moved 2.6 Å off its site, and two N have formed a bond of 1.19 Å. At a charge of +4, it has 3 N at 2.05 to 2.48 Å, where Al had 4 N at 1.91 to 2.07 Å (of which 1 N is now 3.03 Å away), and lies 0.7 Å off the site, and one N atom has moved 2.7 Å off its site, and two N have formed a bond of 1.10 Å.", "At a charge of −4 it can rearrange, but the best such structure that was found misses being stable by 0.40 eV where it comes nearest: it has 3 N at 2.10 to 2.52 Å, where Al had 4 N at 1.91 to 2.07 Å (of which 1 N is now 3.51 Å away), and lies 0.6 Å off the site, and 3 N atoms have moved 0.9 to 1.0 Å off their sites.", "The defect's own relaxation in HSE06 gained 0.03 eV at +4, 0.10 eV at +3, 0.07 eV at +2, 0.06 eV at +1, 0.02 eV at 0, 0.03 eV at −1, 0.03 eV at −2, 0.02 eV at −3 and 0.02 eV at −4.", "At a charge of −1 the defect can capture an electron from the conduction-band bottom, which frees 2.15 eV. The atoms then move, by 16.3 amu^½ Å in mass-weighted distance, and give 0.70 eV to phonons, so the emission peaks at 1.44 eV. Of that relaxation, 0.19 eV is the correction for the cell's size, mostly for the ions' polarisation beyond it. The motion and its forces are only those within the cell. Any error in HSE06's gap passes into these energies. So this capture's relaxation probably includes a step from one well to another, which one pair of parabolas doesn't describe, and no phonon energy, Huang–Rhys factor, barrier or width is given. This isn't the light of a transition within Au's own d or f shells, which wasn't calculated. This hybrid's light, as it's calculated here, wasn't checked against measurement.", "Where Au has a partly filled d or f shell, its levels are less sure, since its starting structures and spins come from semilocal functionals, and a hybrid too can misplace such a shell. That near the valence-band top, and at so high a charge, (+4/+3) may not lie in the gap at all, given the error of the correction for the cell's size.", "In the study in r²SCAN, the last hole at a charge of +4 is bound hardly more deeply, if at all, than one that traps itself in the perfect crystal, which gains perhaps 0.18 eV with its self-interaction avoided. So it may belong or pass to the host, and that charge may not be stable. HSE06 often makes so wide a gap too narrow, by a few tenths of an eV or, in the widest, by over 2 eV, so levels may lie further from one edge or both than is given, and one just inside the true gap may be missed.", "The search can miss holes that are trapped on separate anions, and the hybrid was given a further start for them only where its notes say so, on one choice of atoms. So a state with several holes may lie lower than any here, by some tenths of an eV or more, which would move or add levels on the valence band's side."], "on DD-RSH-CAM": ["Our DFT code then relaxed the perfect cell and 14 of the defect's structures in DD-RSH-CAM, on the same lattice. The perfect cell's atoms moved by up to 0.01 Å, which gained 0.03 eV, and the defect's structures were given the same moves beforehand. The valence-band top and the gap of 4.26 eV are DD-RSH-CAM's by our DFT code for the crystal's own cell, whose atoms were relaxed likewise, but on a k-mesh and with its symmetry kept. That widened the gap by 0.04 eV. DD-RSH-CAM's share of exact exchange falls from 100% at short range to 20% at long range, which is the inverse of the crystal's electronic permittivity, and is half way between at 0.3 Å.", "At a charge of −4 the atoms that have moved form a chain of bonds from the defect to its own image, and that structure has no energy from a larger supercell. In r²SCAN, 58 other states with such a chain rose in one by a median of 0.4 eV (6% of the gap) more than is usual for their crystal and charge, so the energy and levels at that charge aren't settled.", "At each structure's end our DFT code searched for a lower electronic state, with the net spin free. The atoms were held in that search, so it can miss a state that is lower only once they have moved. At a charge of +1 the state that counts is that search's, with three unpaired electrons, and lies 0.05 eV below the state with one unpaired electron from which the search began, which is part of its gain on relaxing. At a charge of −4 the state that counts is that search's, with opposed moments and no net spin, and lies 0.05 eV below the state with no net spin from which the search began, which is part of its gain on relaxing.", "At a charge of +4 the defect was also relaxed from the structure and spin that it has in HSE06, which gave no clearly lower state that it holds tightly. At a charge of −4 the defect was also relaxed from the structure and spin that it has in HSE06, which gave no clearly lower state that it holds tightly.", "With r²SCAN, VASP also relaxed the states that are stable or nearly so in a larger supercell, of 144 atoms whose images lie 12.4 Å apart, and corrected them likewise. That changed their energies by −0.26 eV at +4, −0.15 eV at +3, −0.07 eV at +2, −0.04 eV at +1, −0.02 eV at 0, −0.14 eV at −1 and −0.14 eV at −2. DD-RSH-CAM wasn't run in that cell, and its energies at those charges are given the same changes. A still larger cell might move a level by up to as much again, either way. Any other charge takes the change of the nearest one that was repeated.", "As the Fermi level rises through the gap, the defect's charge seems to go from +4 to +3, then −1, then −2, then −4. (+4/+3) lies 0.75 eV above the valence-band top and 3.51 eV below the conduction-band bottom. (+3/−1) lies 1.29 eV above the valence-band top and 2.97 eV below the conduction-band bottom. It takes more than one electron at once (negative U), and there the charge +2 lies 0.22 eV higher, +1 lies 0.68 eV higher and 0 lies 0.17 eV higher. (−1/−2) lies 2.13 eV above the valence-band top and 2.13 eV below the conduction-band bottom. (−2/−4) isn't settled, and came out 4.20 eV above the valence-band top and 0.06 eV below the conduction-band bottom. It takes more than one electron at once (negative U), and there the charge −3 lies 0.60 eV higher.", "Counting from the valence-band top, the study from r²SCAN's energies, in HSE06's gap of 3.7 eV, has (+4/+3) at 0.26 eV; (+3/0) at 0.73 eV; (0/−1) at 0.95 eV; (−1/−2) at 1.69 eV. That puts (+4/+3) 3.45 eV, (+3/0) 2.98 eV, (0/−1) 2.76 eV and (−1/−2) 2.02 eV below HSE06's conduction-band bottom.", "At a charge of −1, with one unpaired electron and 62% of the atoms' spin on one N and one Au, it has 3 N at 2.12 to 2.36 Å, where Al had 4 N at 1.91 to 2.07 Å (of which 1 N is now 2.75 Å away), and lies 0.6 Å off the site, and one Al atom has moved 1.1 Å towards the defect's site. At a charge of −2, it has 2 N at 2.10 Å, where Al had 4 N at 1.91 to 2.07 Å (of which 2 N are now 3.00 Å away), and lies 0.6 Å off the site, and one N atom has moved 0.8 Å away from the defect's site. At a charge of +3, with one unpaired electron and 77% of the atoms' spin on two N, it has 3 N at 2.08 to 2.43 Å, where Al had 4 N at 1.91 to 2.07 Å (of which 1 N is now 3.01 Å away), and lies 0.7 Å off the site, and one N atom has moved 2.7 Å off its site, and two N have formed a bond of 1.17 Å. At a charge of +4, it has 3 N at 2.07 to 2.50 Å, where Al had 4 N at 1.91 to 2.07 Å (of which 1 N is now 3.04 Å away), and lies 0.7 Å off the site, and one N atom has moved 2.7 Å off its site, and two N have formed a bond of 1.10 Å. At a charge of −4, it has 3 N at 2.12 to 2.52 Å, where Al had 4 N at 1.91 to 2.07 Å (of which 1 N is now 3.55 Å away), and lies 0.7 Å off the site, and 3 N atoms have moved 0.9 to 1.1 Å away from the defect's site.", "The defect's own relaxation in DD-RSH-CAM gained 0.65 eV at +4, 0.23 eV at +3, 0.12 eV at +2, 0.22 eV at +1, 0.03 eV at 0, 0.04 eV at −1, 0.04 eV at −2, 0.03 eV at −3 and 0.09 eV at −4.", "At a charge of −2 the defect can capture a hole from the valence-band top, which frees 2.13 eV. The atoms then move, by 16.3 amu^½ Å in mass-weighted distance, and give 0.76 eV to phonons, so the emission peaks at 1.37 eV. Of that relaxation, 0.21 eV is the correction for the cell's size, mostly for the ions' polarisation beyond it. The motion and its forces are only those within the cell. By the forces that set off that motion, the phonons' mean energy is 55 meV. That makes the band 0.48 eV wide at half its height in the cold, and 0.54 eV at 300 K. The two states' parabolas cross 0.62 eV up, which is the classical barrier to capture without light. Any error in DD-RSH-CAM's gap passes into these energies. Stiff modes rule the phonons' mean energy, and far softer ones the atoms' motion, so that Huang–Rhys factor can't be trusted. This isn't the light of a transition within Au's own d or f shells, which wasn't calculated. This hybrid's light, as it's calculated here, wasn't checked against measurement.", "Where Au has a partly filled d or f shell, its levels are less sure, since its starting structures and spins come from semilocal functionals, and a hybrid too can misplace such a shell. That near the conduction-band bottom, and at so high a charge, (−2/−4) may not lie in the gap at all, given the error of the correction for the cell's size.", "In the study in r²SCAN, the last hole at a charge of +4 is bound hardly more deeply, if at all, than one that traps itself in the perfect crystal, which gains perhaps 0.18 eV with its self-interaction avoided. So it may belong or pass to the host, and that charge may not be stable.", "The search can miss holes that are trapped on separate anions, and the hybrid was given a further start for them only where its notes say so, on one choice of atoms. So a state with several holes may lie lower than any here, by some tenths of an eV or more, which would move or add levels on the valence band's side.", "No charge more positive than +4 was calculated, though it may reach one, so a level may be missing, and the formation energy too high."]}, "run_times": ["HSE06 single point, with a search for lower states, in our DFT code, 2 runs (72 atoms): 93 to 175 s each on 8 vCPUs (AMD EPYC).", "HSE06 relaxation, with a search for lower states, in our DFT code, 15 runs (72 atoms): 117 to 2,933 s each on 8 vCPUs (AMD EPYC, Intel Xeon).", "HSE06 band edges of the host in our DFT code (8 atoms): 15 s on 16 vCPUs (AMD EPYC).", "HSE06 relaxation of the host's own cell in our DFT code (8 atoms): 34 s on 8 vCPUs (AMD EPYC).", "HSE06 band edges of the host in our DFT code (8 atoms): 35 s on 8 vCPUs (Intel Xeon).", "DD-RSH-CAM single point, with a search for lower states, in our DFT code, 2 runs (72 atoms): 261 to 485 s each on 8 vCPUs (AMD EPYC).", "DD-RSH-CAM relaxation, with a search for lower states, in our DFT code, 17 runs (72 atoms): 179 to 3,555 s each on 8 vCPUs (AMD EPYC, Intel Xeon).", "DD-RSH-CAM band edges of the host in our DFT code (8 atoms): 25 s on 16 vCPUs (AMD EPYC).", "DD-RSH-CAM relaxation of the host's own cell in our DFT code (8 atoms): 42 s on 8 vCPUs (AMD EPYC).", "DD-RSH-CAM band edges of the host in our DFT code (8 atoms): 39 s on 8 vCPUs (AMD EPYC).", "HSE06 single point of a reference in our DFT code, 2 runs (1 atoms): 12 to 36 s each on 8 vCPUs (AMD EPYC).", "r²SCAN single point, with a search for lower states, in our DFT code, 6 runs (72 atoms): 29 to 449 s each on 8 vCPUs (AMD EPYC, Intel Xeon).", "r²SCAN single point of a reference in our DFT code, 2 runs (1 atoms): 3 to 6 s each on 8 vCPUs (AMD EPYC, Intel Xeon).", "G₀W₀ of the host in our DFT code (8 atoms): 34 s on 16 vCPUs (Intel Xeon).", "G₀W₀ of a doped supercell in our DFT code, 2 runs (72 atoms): 47 to 277 s each on 16 vCPUs (AMD EPYC, Intel Xeon)."]}